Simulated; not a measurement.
{"formula": "KH2PO4", "space_group": "Fdd2", "property": "spin–orbit splittings at the band edges", "method": {"name": "r²SCAN with spin–orbit coupling", "program": "dft", "known_error": "In our tests on 11 semiconductors with no atom heavier than tellurium, r²SCAN's split-off energies were typically 5% under the measured ones (in Carrier and Wei, arXiv:cond-mat/0403409), while its gaps are usually too narrow, and its spin splittings have had only one test against measurement (Sakano et al., arXiv:1205.3005)."}, "notes": ["The bands, and so the gap, were made self-consistent with spin–orbit coupling, with no atom moved.", "Coordinates of k are in the reciprocal axes of the conventional cell.", "The remaining notes are on the crystal's structure and ground state.", "The gap in r²SCAN is typically 20 to 30% too narrow, by our tests."], "structure": {"cell": {"a": 10.597, "b": 10.522, "c": 6.948}, "sites": [["K", "8a", 0, 0, 0], ["H", "16b", 0.0351, 0.184, 0.6171], ["P", "8a", 0, 0, 0.4805], ["O", "16b", 0.034, 0.3851, 0.1184], ["O", "16b", 0.1161, 0.0343, 0.3652]], "relaxed_in": "r²SCAN", "starting_structure": "a measured one from the Crystallography Open Database"}, "values": {"r²SCAN_gap_without_the_coupling_eV": 6.27, "r²SCAN_gap_with_the_coupling_eV": 6.27, "valence_top_at": "near k = (0.02, 0.85, 0.01)", "conduction_bottom_at": "Γ", "valence_spin_splitting_meV": 12, "valence_spin_splitting_coefficient_α_eV_Å": 0.07, "conduction_spin_splitting_meV": 0, "conduction_spin_splitting_coefficient_α_eV_Å": "under 0.05"}, "measured": ["Measured on KH2PO4 (I-42d): band gap 7.0 eV (298 K).", "Measured on KH2PO4 (I-42d): optical gap 7.0 eV (approximate one-photon absorption edge)."], "ground_state": {"method": "r²SCAN", "program": "dft", "energy_above_hull_meV_per_atom": 0, "magnetic_order": "none"}, "notes_on_the_results": {"notes": ["Without the coupling, neither edge is a threefold level that lies clear of the other bands, so no split-off energy is given.", "Spins at the valence edge: the band's two branches lie 12 meV apart. The edge lies 0.088 Å⁻¹ from the zone-boundary point k = (0, 1, 0), where time reversal makes them meet, and 2.4 meV higher than the band there. Near that point they part by 2αk, with a linear coefficient α of 0.07 eV Å along [0 1 0] and next to nothing across it. The spins keep mostly to one axis, along [1 0 0]. Their component along it makes up 100% of their squared length, with each direction of k weighted by its splitting squared. Rashba's pattern makes up 50% of the spins' squared length, with the same weights.", "Spins at the conduction edge: the band's two branches lie within 1 meV of each other. Near Γ they have no splitting that is linear in k, or one with a coefficient under 0.05 eV Å."]}, "run_times": {"this_property": ["r²SCAN+SOC single point with band energies (16 atoms, 45 k-points, with a search for the band edges over many further k-points): 42 s on 16 vCPUs (AMD EPYC)."]}}